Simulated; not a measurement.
{"formula": "Cu2Mn3O8", "space_group": "C2/m", "property": "relaxed structure and formation energy", "method": {"name": "r²SCAN+U (U = 1.7 eV on Mn)", "program": "dft", "known_error": "On oxides and halides with a U in our tests, it missed measured formation enthalpies by 0.03 eV per atom and volumes by 1% on average. Its competing phases and elements may have used one too. Put on one zero, their energies agreed within 0.13 meV per atom in nine of ten, but about one magnetic run in fifty ended in another state."}, "notes": ["A learned potential took the relaxation's first steps, and DFT finished it. No distortion of lower symmetry was looked for, except any that an order of spins or orbitals brings, so the crystal may be unstable against one.", "The hull is built from a list of measured and predicted phases of these elements, in the same method. Most of those were relaxed by a learned potential and then loosely by DFT, which in a few left the potential's cell as it was.", "The energies of the metals with a U, and of O₂, F₂ and Cl₂, each have a shift that is fitted to measured formation enthalpies.", "A label such as Mn1 counts that element's sites, in the structure's order.", "The formation energy is relative to fcc Cu, Mn's fitted energy and O₂'s fitted energy.", "Our list of phases has no other structure of this formula, so none was compared.", "r²SCAN binds monovalent Cu in oxides too weakly against divalent Cu and the metal, by about 0.1 eV for each Cu atom in our test against measurement. So it makes Cu₂O unstable against CuO and Cu, though the real one is stable.", "r²SCAN+U can choose the wrong magnetic order, or give one to a crystal that really has none."], "caution": "Some of these results are doubtful; see the notes after them.", "structure": {"cell": {"a": 12.413, "b": 5.632, "c": 4.925, "beta": 130.5}, "sites": [["Cu", "4i", 0.2812, 0, 0.6301], ["Mn", "2a", 0, 0, 0], ["Mn", "4h", 0, 0.2581, 0.5], ["O", "4i", 0.1008, 0, 0.8397], ["O", "4i", 0.3962, 0, 0.1791], ["O", "8j", 0.1183, 0.229, 0.3731]], "relaxed_in": "r²SCAN+U (U = 1.7 eV on Mn)", "before_relaxation": {"source": "a calculated one from the Alexandria database", "space_group": "C2/m", "cell": {"a": 10.312, "b": 5.848, "c": 5.027, "beta": 112.16}, "sites": [["Cu", "4i", 0.3177, 0, 0.8526], ["Mn", "2a", 0, 0, 0], ["Mn", "4h", 0, 0.2593, 0.5], ["O", "4i", 0.1086, 0, 0.7513], ["O", "4i", 0.3873, 0, 0.2767], ["O", "8j", 0.1071, 0.233, 0.2617]]}}, "values": {"formation_energy_eV_per_atom": -1.518, "energy_above_hull_meV_per_atom": 13, "band_gap_eV": 0.23, "gap_is_direct": false, "least_direct_gap_eV": 0.37, "density_g_per_cm3": 5.33, "volume_Å3_per_atom": 10.07, "magnetic_order": "ferrimagnetic", "kind_of_order_is_decided_in_this_method": true, "net_moment_μB_per_formula_unit": 7.0, "dimensions_of_bonding": 3, "is_polar": false, "nearest_neighbours_Å": {"Mn–O": 1.84, "Cu–O": 1.98}, "neighbours": {"Cu": "5 O (2 at 1.98, 2 at 2.01 and 1 at 2.08 Å) [distorted CuO₅ square pyramid]", "Mn1": "6 O (2 at 1.86 and 4 at 1.92 Å) [MnO₆ octahedron, angles 84 to 96°]", "Mn2": "6 O (2 at 1.84 and 4 at 1.94 Å) [MnO₆ octahedron, angles 82 to 97°]", "O1": "3 Mn (1 at 1.86 and 2 at 1.94 Å)", "O2": "2 Mn at 1.84 Å (96° apart) and 1 Cu at 2.08 Å", "O3": "2 Mn at 1.92 and 1.94 Å and 2 Cu at 1.98 and 2.01 Å"}, "shortest_distances_of_other_pairs_Å": {"Mn–Mn": 2.72, "Cu–Mn": 2.78, "Cu–Cu": 2.98}, "lowest_mixture_of_other_formulas": [{"formula": "MnO2", "space_group": "P4_2/mnm", "share_of_atoms": 0.692, "formation_energy_eV_per_atom": -1.836, "structure_is_from": "the Materials Project"}, {"formula": "CuO", "space_group": "C2/c", "share_of_atoms": 0.308, "formation_energy_eV_per_atom": -0.845, "structure_is_from": "the Materials Project"}], "energy_above_that_mixture_meV_per_atom": 13}, "measured": ["Measured at an unlisted temperature: a = 12.105 Å, b = 5.635 Å, c = 4.912 Å and β = 128.80° (Riou and Lecerf, Acta Crystallographica B 33, 1896, 1977; COD 2106773). The relaxed volume is 0.3% larger. In the measured cell, the relaxed fractional coordinates put every atom within 0.02 Å of its measured place.", "Measured: density 5.23 g/cm³ (monoclinic, single crystal, directly measured density, not X-ray).", "Measured: volume 10.04 Å³/atom (diffraction)."], "notes_on_the_results": {"notes": ["The crystal's relaxation moved far from the starting structure.", "Through its 5 O, Cu shares edges with 2 Cu and 1 Mn, and corners with 8 Mn. Through its 6 O, Mn1 shares edges with 2 Cu and 4 Mn, and corners with 4 Cu. Through its 6 O, Mn2 shares edges with 4 Mn, and corners with 6 Cu.", "The relaxed crystal is itself among the listed phases, one from the Materials Project, and the Materials Project or the COD lists a sample in its space group.", "Occupations of the d shells' natural orbitals, out of 1 for each spin, with U = 1.7 eV on Mn: Mn1, majority 0.99 × 3, 0.51 × 2 and minority 0.34, 0.31, 0.13, 0.12, 0.11; Mn2, majority 0.99 × 3, 0.51, 0.49 and minority 0.34, 0.30, 0.14, 0.13, 0.12.", "The electrons with a U may settle in several states, and this is the lowest that a search found in this cell.", "The band gap is indirect, from a point near k = (0.06, 0.35, −0.21) to the zone-boundary point k = (0, 0, 0.5). Both edges of the gap belong to the majority spin. The least direct gap within one spin lies at a point near k = (0.01, 0, 0.31). Here k is in the reciprocal axes of the conventional cell.", "The crystal has moments on Cu, which has no U, and in our tests on such compounds so narrow a gap in r²SCAN+U was typically a seventh of HSE06's."]}, "run_times": {"relaxation_and_ground_state": ["The learned potential PET-OMat, first guess at the structure, which DFT may not use (13 atoms): 8 s on 4 vCPUs (Intel Xeon).", "r²SCAN+U single point, 8 runs (13 atoms): from 11 s to 18 s (both of those: 48 k-points, spin-polarised, light settings) on 4 vCPUs (AMD EPYC), summing to 2.0 min.", "r²SCAN+U single point, 60 runs (spin-polarised): from 9 s (13 atoms, 216 k-points, light settings) to 2.8 min (52 atoms, 200 k-points) on 16 vCPUs (AMD EPYC), summing to 24 min.", "r²SCAN+U search for the lowest filling of the orbitals, 2 runs (13 atoms, spin-polarised, light settings): 12 s (3×3×3 k-mesh) and 21 s (24 k-points) on 4 vCPUs (AMD EPYC).", "r²SCAN+U single point, 5 runs (13 atoms, 72 k-points, spin-polarised): 34 to 90 s each on 4 vCPUs (AMD EPYC), summing to 4.7 min.", "r²SCAN+U relaxation, 13 runs (spin-polarised): from 12 s (13 atoms, 135 k-points, 2 steps) to 2.4 min (52 atoms, 36 k-points, 15 steps) on 16 vCPUs (AMD EPYC), summing to 14 min.", "r²SCAN+U single point with band energies, 3 runs (13 atoms, 320 k-points, spin-polarised): from 31 s (bands at 42 k-points) to 54 s (bands at 273 k-points) on 16 vCPUs (AMD EPYC), summing to 1.9 min.", "Together these used 11 vCPU-hours."]}}